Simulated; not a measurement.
{"formula": "GeTe", "space_group": "R3m", "property": "the elastic constants, and the bulk, shear and Young's moduli", "method": {"name": "small strains, starting from the crystal as relaxed in rVV10", "program": "VASP 6.6.1", "run_in": "rVV10", "as_run": ["VASP strained the relaxed crystal, in rVV10."], "by_quantity": ["bulk modulus: rVV10, Hill's mean"], "in_general": "The cell is strained slightly along each independent direction, its atoms are relaxed, and the elastic constants are read from the stresses, in the ground state's own method and magnetic order. The moduli are Hill's means for a dense polycrystal at 0 K. They say how a perfect crystal gives at first, and nothing of when it yields or breaks. Our DFT code, VASP or ABINIT gives the forces and stresses, and our own scripts fit the constants to them. Outside our DFT code they also relax the atoms, and they correct VASP's stress for its cutoff."}, "notes": ["VASP strained the relaxed crystal, in rVV10."], "caution": "Some of these results are doubtful; see the notes after them.", "structure": {"cell": {"a": 4.277, "c": 11.152}, "sites": [["Ge", "3a", 0, 0, 0], ["Te", "3a", 0, 0, 0.4658]], "relaxed_in": "rVV10", "starting_structure": "a calculated one from the Materials Project"}, "values": {"bulk_modulus_in_GPa": 34, "shear_modulus_in_GPa": 21, "Young's_modulus_in_GPa": 53}, "notes_on_the_results": {"notes": ["Elastic constants in GPa (atoms relaxed under strains of about 1%, x along a and y in the plane of a and b): C₁₁ = 81.2, C₁₂ = 19.5, C₁₃ = 20.8, C₃₃ = 38.0, C₄₄ = 22.8, C₁₄ = −13.3.", "A polycrystal, by Hill's mean: bulk modulus 33.8 GPa, shear modulus 21.3 GPa, Young's modulus 52.9 GPa, Poisson's ratio 0.24. The crystal is so anisotropic that the mean is only a rough guide, since Reuss's and Voigt's bounds put the shear modulus between 18.1 and 24.6 GPa."]}, "run_times": {"this_calculation": ["The learned potential PET-OMat, finite-difference Hessian to precondition DFT's relaxation, 5 runs (2 atoms): 9 to 11 s each on 4 vCPUs (Intel Xeon), summing to 49 s.", "VASP, rVV10 relaxation in a fixed cell for the elastic constants, 5 runs (2 atoms, 1,024 k-points): from 34 s (2 steps) to 2.6 min (4 steps) on 16 vCPUs, summing to 7.7 min.", "Together these used 2.1 vCPU-hours."]}}